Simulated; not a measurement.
{"formula": "Li2CrVSe4", "space_group": "P2/m", "property": "relaxed structure and formation energy", "method": {"name": "r²SCAN", "program": "dft", "known_error": "On magnetic metals in our tests, it missed measured formation enthalpies by 0.08 eV per atom and volumes by 2% on average. Its competing phases and elements may have used any of our builds. Put on one zero, their energies agreed within 0.13 meV per atom in nine of ten, but about one magnetic run in fifty ended in another state."}, "notes": ["A learned potential took the relaxation's first steps, and DFT finished it. No distortion of lower symmetry was looked for, except any that an order of spins or orbitals brings, so the crystal may be unstable against one.", "The hull is built from a list of measured and predicted phases of these elements, in the same method. Most of those were relaxed by a learned potential and then loosely by DFT, which in a few left the potential's cell as it was.", "In our tests the cohesive energies of 22 transition metals missed by 0.4 eV per atom on average, and a compound carries its elements' errors in proportion.", "A label such as Li1 counts that element's sites, in the structure's order.", "The formation energy is relative to bcc Li, antiferromagnetic bcc Cr, bcc V and trigonal Se.", "Our list of phases has no other structure of this formula, so none was compared.", "r²SCAN can give a metal moments that are too large, or that the real one lacks, and can choose the wrong order."], "caution": "Some of these results are doubtful; see the notes after them.", "values": {"formation_energy_eV_per_atom": -1.124, "energy_above_hull_meV_per_atom": 17, "cohesive_energy_eV_per_atom": 3.8, "band_gap_eV": 0.0, "states_at_fermi_level_per_eV_per_atom": 0.05, "unenhanced_sommerfeld_coefficient_mJ_per_K2_per_mol_of_atoms": 0.12, "density_g_per_cm3": 4.81, "volume_Å3_per_atom": 18.66, "magnetic_order": "ferromagnetic", "kind_of_order_is_decided_in_this_method": false, "net_moment_μB_per_formula_unit": 5.0, "dimensions_of_bonding": 3, "is_polar": false, "nearest_neighbours_Å": {"Cr–Se": 2.55, "V–Se": 2.57, "Li–Se": 2.73}, "neighbours": {"Li1": "6 Se (4 at 2.73 and 2 at 2.74 Å) [LiSe₆ octahedron, angles 84 to 96°]", "Li2": "6 Se (4 at 2.75 and 2 at 2.77 Å) [LiSe₆ octahedron, angles 84 to 96°]", "Cr": "6 Se (4 at 2.55 and 2 at 2.56 Å) [CrSe₆ octahedron]", "V": "6 Se (4 at 2.57 and 2 at 2.60 Å) [VSe₆ octahedron]", "Se1": "2 Cr at 2.55 Å, 1 V at 2.60 Å and 3 Li (1 at 2.74 and 2 at 2.75 Å)", "Se2": "1 Cr at 2.56 Å, 2 V at 2.57 Å and 3 Li (2 at 2.73 and 1 at 2.77 Å)"}, "shortest_distances_of_other_pairs_Å": {"Li–Li": 3.67, "Cr–Cr": 3.67, "V–V": 3.67, "Cr–V": 3.71, "Li–Cr": 3.81, "Li–V": 3.81}, "lowest_mixture_of_other_formulas": [{"formula": "LiCrSe2", "space_group": "P-3m1", "share_of_atoms": 0.5, "formation_energy_eV_per_atom": -1.118, "structure_is_by_analogy": true}, {"formula": "V5Se8", "space_group": "C2/m", "share_of_atoms": 0.203, "formation_energy_eV_per_atom": -0.98, "structure_is_from": "the Materials Project"}, {"formula": "Li2Se", "space_group": "Fm-3m", "share_of_atoms": 0.188, "formation_energy_eV_per_atom": -1.429, "structure_is_from": "the Materials Project"}, {"formula": "V3Se4", "space_group": "C2/m", "share_of_atoms": 0.109, "formation_energy_eV_per_atom": -1.047, "structure_is_from": "the Materials Project"}], "energy_above_that_mixture_meV_per_atom": 17}, "structure": {"cell": {"a": 6.438, "b": 3.673, "c": 6.67, "beta": 108.85}, "sites": [["Li", "1a", 0, 0, 0], ["Li", "1e", 0.5, 0.5, 0], ["Cr", "1f", 0, 0.5, 0.5], ["V", "1g", 0.5, 0, 0.5], ["Se", "2m", 0.2389, 0, 0.727], ["Se", "2n", 0.2542, 0.5, 0.2728]], "relaxed_in": "r²SCAN", "before_relaxation": {"source": "a calculated one from the Alexandria database", "space_group": "P2/m", "cell": {"a": 6.47, "b": 3.689, "c": 6.631, "beta": 108.82}, "sites": [["Li", "1a", 0, 0, 0], ["Li", "1e", 0.5, 0.5, 0], ["Cr", "1f", 0, 0.5, 0.5], ["V", "1g", 0.5, 0, 0.5], ["Se", "2m", 0.24, 0, 0.7259], ["Se", "2n", 0.2547, 0.5, 0.2726]]}}, "notes_on_the_results": {"notes": ["The states at the Fermi level are averaged over about 0.1 eV. Its bands overlap so little that this average may be what gives it most of them, so they and the Sommerfeld coefficient are only rough.", "Through its 6 Se, Li1 shares edges with 6 Li, 4 Cr and 2 V, and corners with 6 V. Through its 6 Se, Li2 shares edges with 6 Li, 2 Cr and 4 V, and corners with 6 Cr. Through its 6 Se, Cr shares edges with 6 Li, 2 Cr and 4 V, and corners with 6 Li. Through its 6 Se, V shares edges with 6 Li, 4 Cr and 2 V, and corners with 6 Li.", "The magnetic order is undecided, since the lowest states are too close to rank with confidence.", "Any gap is under 0.05 eV, as the valence and conduction bands touch or nearly do.", "Its bands, in r²SCAN, touch or overlap only slightly, and that functional can close a real gap."]}, "run_times": {"relaxation_and_ground_state": ["The learned potential PET-OMat, first guess at the structure, which DFT may not use (8 atoms): 9 s on 4 vCPUs (AMD EPYC).", "r²SCAN single point, 2 runs (8 atoms): 11 s (60 k-points, spin-polarised) and 18 s (300 k-points, light settings) on 4 vCPUs.", "r²SCAN single point, 23 runs (spin-polarised): from 6 s (8 atoms, 300 k-points, light settings) to 88 s (32 atoms, 160 k-points) on 16 vCPUs, summing to 11 min.", "r²SCAN relaxation, 2 runs (spin-polarised): 16 s (8 atoms, 250 k-points, 6 steps) and 58 s (32 atoms, 32 k-points, 5 steps) on 16 vCPUs (Intel Xeon).", "r²SCAN single point with band energies, 5 runs (8 atoms, 640 k-points, spin-polarised): from 12 s (bands at 10 k-points) to 61 s (bands at 15 k-points) on 16 vCPUs, summing to 2.1 min.", "Together these used 3.9 vCPU-hours."]}}